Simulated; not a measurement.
{"formula": "C4H18N2O9P2", "space_group": "P-1", "property": "band gap", "method": {"name": "HSE06, without phonons or spin–orbit coupling, but for the values that name the coupling", "program": "dft", "known_error": "In our tests on crystals of molecules or rare-gas atoms, HSE06's gap was 2 to 4.6 eV narrower than our G₀W₀'s and 3.8 narrower than one measured band gap, though 0.3 above one edge of absorption."}, "structure": {"cell": {"a": 7.967, "b": 8.691, "c": 8.86, "alpha": 93.07, "beta": 93.03, "gamma": 108.99}, "sites": [["C", "2i", 0.1175, 0.2183, 0.0445], ["C", "2i", 0.132, 0.3846, 0.1145], ["C", "2i", 0.1565, 0.2025, 0.5732], ["C", "2i", 0.1769, 0.3657, 0.6535], ["H", "2i", 0, 0.3816, 0.1464], ["H", "2i", 0.0191, 0.1822, 0.9476], ["H", "2i", 0.0289, 0.1555, 0.5075], ["H", "2i", 0.0629, 0.352, 0.7222], ["H", "2i", 0.0788, 0.127, 0.1273], ["H", "2i", 0.1647, 0.1142, 0.6539], ["H", "2i", 0.1776, 0.4772, 0.0327], ["H", "2i", 0.1757, 0.4545, 0.5705], ["H", "2i", 0.23, 0.7482, 0.5279], ["H", "2i", 0.2779, 0.1084, 0.404], ["H", "2i", 0.2827, 0.5338, 0.2838], ["H", "2i", 0.2845, 0.1038, 0.9472], ["H", "2i", 0.2944, 0.3009, 0.3882], ["H", "2i", 0.3236, 0.8308, 0.028], ["H", "2i", 0.3341, 0.301, 0.9116], ["H", "2i", 0.3862, 0.5382, 0.7545], ["H", "2i", 0.388, 0.2457, 0.0839], ["H", "2i", 0.4233, 0.2546, 0.5237], ["P", "2i", 0.3469, 0.853, 0.2777], ["P", "2i", 0.3438, 0.8542, 0.7483], ["O", "2i", 0.1843, 0.7785, 0.6263], ["O", "2i", 0.2141, 0.9406, 0.2782], ["O", "2i", 0.2565, 0.4206, 0.2427], ["O", "2i", 0.2732, 0.9053, 0.8902], ["O", "2i", 0.3409, 0.418, 0.7444], ["O", "2i", 0.3285, 0.721, 0.3868], ["O", "2i", 0.3613, 0.7764, 0.1171], ["O", "2i", 0.4551, 0.7458, 0.7663], ["O", "2i", 0.456, 0.018, 0.6727], ["N", "2i", 0.2923, 0.2186, 0.9933], ["N", "2i", 0.2988, 0.2187, 0.4677]], "relaxed_in": "r²SCAN+rVV10", "starting_structure": "a measured one from the Crystallography Open Database"}, "values": {"band_gap_eV": 7.42, "gap_type": "direct", "valence_top_at": "Γ", "conduction_bottom_at": "Γ", "least_direct_gap_eV": 7.42, "band_gap_with_spin_orbit_eV": 7.42}, "ground_state": {"method": "r²SCAN+rVV10", "program": "dft", "energy_above_hull_meV_per_atom": 83, "band_gap_eV": 6.09, "magnetic_order": "none"}, "notes_on_the_results": {"notes": ["Spin–orbit coupling doesn't change the gap in r²SCAN on this structure, and so is taken not to change HSE06's.", "The remaining notes are on the crystal's structure and ground state.", "Its volume ends 5% smaller than in the measured structure from which it began. The calculation leaves out thermal and zero-point expansion."]}, "run_times": {"this_property": ["HSE06 single point with band energies (70 atoms, 12 k-points, bands at 6 k-points): 47 s on 16 vCPUs (Intel Xeon).", "r²SCAN single point, 2 runs (70 atoms): 10 s (18 k-points) and 23 s (72 k-points) on 16 vCPUs.", "r²SCAN single point with band energies, 2 runs (70 atoms, 18 k-points): 16 s (bands at 7 k-points) and 43 s (bands at 106 k-points) on 16 vCPUs (Intel Xeon).", "r²SCAN+SOC single point with band energies (70 atoms, 18 k-points, with a search for the band edges over many further k-points): 88 s on 16 vCPUs (Intel Xeon).", "Together these used 61 vCPU-minutes.", "Of these, the runs added for a study of the band edges with spin–orbit coupling (methods run: r²SCAN, r²SCAN+SOC) used 48 vCPU-minutes.", "A calculation may also rest on runs that weren't added for it."]}}